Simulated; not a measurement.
{"what": "the O 1s XPS line, atom by atom", "series": ["the O 1s line in this stack, by the atom's bonds and depth, with typical atoms of the commonest and the most unlike bondings", "the core lines of amorphous HfO₂ on monolayer MoS₂ and of stacks of the same bonding, by the sheet's metal", "the O 1s line of O in each bonding at an interface, from that of the amorphous HfO₂ there, by the stack"], "stack": "amorphous HfO₂ on monolayer MoS₂", "model": "The clean cell has 198 atoms and is 12.7 × 11.0 Å in the plane. It repeats 6 Å of monolayer MoS₂ and 13 Å of amorphous HfO₂, with no vacuum. The periodic stack alternates unstrained monolayer MoS₂ with amorphous HfO₂, whose outermost O atoms are 11 Å apart, across van der Waals gaps. One S atom has a weak bond of 2.9 Å to an exposed Hf. The oxide's faces have 2.9 hydroxyl groups per nm². The oxide was melted and quenched alone, between flat walls, on the learned potential NEP89, and then annealed on the learned potential PET-MAD, while a restraint kept the film from polarising along the normal. This one was chosen from 8 that r²SCAN+rVV10 relaxed, by their energies, gaps, built-in fields and odd coordinations. r²SCAN+rVV10 aged it by keeping whichever of 252 local disturbances lowered it without ordering the glass further, and relaxed its atoms and its period. It is one model of many possible local structures.", "method": "XPS binding energies by ΔSCF in VASP 6.6.1, with plane waves to 420 eV and PAW potentials, in the screened hybrid HSE06, the meta-GGA r²SCAN and the GGA PBEsol, each self-consistent. A binding energy is the total energy with one core electron taken from one atom, less the ground state's, with the atoms held. The valence electrons relax about the hole. The hole is spherical and has no spin, and the other core electrons are frozen, so there are no multiplets, spin–orbit splittings, satellites or widths. The structures were relaxed beforehand in our DFT code's HSE06 with D3(BJ). The runs have the one k-point (¼, ¼, ¼). The electron leaves the cell, and the hole's periodic images are removed by this study's own solution of Komsa and Pasquarello's model, with the layers' calculated optical permittivities. That leaves a lone hole at its nearest interface, with the thick layer on each side going on for ever, and with any layer of under 8.5 Å between them as it is. No layer has free carriers. That model has 0.9 Å of vacuum on each side of the monolayer, which best fitted the calculated potential about holes in such stacks. The PAW files are H, Hf_sv_GW, Mo_sv, O and S_GW. VASP's warning from BRMIX comes once, as a charged cell's run starts from neutral atoms' densities, and is harmless there. Where mixing didn't settle, a run went on by direct minimisation, and any error from FEXCP is that first try's.", "known_errors": "Against measurements, this study's HSE06 values (r²SCAN's at metals) were off on average by 0.32 eV (28.4%) in 55 shifts of atoms at interfaces or defects (with the right sign in 50 of the 51 of 0.3 eV or more), 0.33 eV (12.1%) in 16 shifts between layers (with the right sign in 16 of the 16 of 0.3 eV or more) and 0.42 eV (42% of a typical shift of 1 eV) in 38 lines counted from another element's or from a metal's Fermi level. Our marks are 25% with nine right signs in ten for each of the first two groups, and 0.5 eV for the third. By those, the first misses. Without GeO₂'s values, whose miss led us to change Ge's PAW file, the first group was 0.29 eV (26.6%) off, and the first misses. 49 more measured values have no calculated one. A measured peak's assignment to a bonding is itself often inferred, and some were measured on another shell, as Ga's and Ge's 3d. Of the shifts in the first two groups, O's 12 were 0.50 eV (32.1%) off. As a test of the frozen core, HSE06's shifts between gas molecules were set against all-electron ΔSCF in PySCF: O 1s was, on average over 15 shifts, 0.02 eV (1%) off. In r²SCAN, a cell of twice the area moved six shifts in three clean stacks by up to 0.04 eV (4% of a shift of 1 eV), and a 4 × 4 mesh of k-points by up to 0.01. A shift between two layers includes this model's interface dipole. Its error can only be judged from the band offsets, which have the functional's own error too.", "conventions": "A shift is positive where the binding energy is higher, and counts from a layer's mean line in the clean stack: O 1s from that of the amorphous HfO₂. A mean line is that of the layer's regular inner atoms, with their mean initial state and the mean screening of up to three of them. A shift's initial-state part is that of the core's Kohn–Sham level in the ground state, and its final-state part is the rest, which comes from how the hole is screened. Each binding energy is calculated as a difference from the same line in a gas, and put on an absolute scale by the measured O 1s at 539.9 eV in H₂O (as given in Huang, J. Chem. Theory Comput., 20, 7990, 2024). A shift uses no measured value. The valence edge of monolayer MoS₂ is the lone sheet's, at the layer's middle in the clean stack, in each functional's own bands, and a crystal's includes spin–orbit coupling. Its distance from this cell's last filled level is our DFT code's, with r²SCAN's for PBEsol. A measurement from the Fermi level is higher by that level's height over the edge. An IAO charge is an atom's charge in our DFT code's intrinsic atomic orbitals, in HSE06, without the hole. Atoms keep their numbers in the clean stack. A depth counts from the plane that divides two layers, which an interface's own atoms can lie on either side of. Interface 1 is monolayer MoS₂ under amorphous HfO₂. Interface 2 is monolayer MoS₂ over amorphous HfO₂.", "mean_lines": [{"line": "O 1s", "layer": "amorphous HfO₂", "inner_atoms": 63, "of_which_a_hole_counts_in_the_mean": 3, "shift_eV": "the zero", "O 1s binding energy from the valence edge of monolayer MoS₂, eV": {"HSE06": 528.33, "r²SCAN": 528.68, "PBEsol": 529.02}, "standard_deviation_of_their_initial_state_shifts_in_PBEsol_eV": 0.26, "slope_of_the_layer's_initial_state_shifts_along_z_in_PBEsol_eV_per_nm": 0.07, "part of the line that is screening by the other layers, in the continuum model, eV": 0.0}], "atoms_with_a_hole": [{"atom": "O162", "place": "1.2 Å into the amorphous HfO₂ from interface 1", "bonds_angstrom": {"H193": 0.961, "Hf89": 2.121, "Hf74": 2.179}, "bond_angles_degrees": [108, 115, 120], "iao_charge": -0.78, "O 1s shift, eV": {"HSE06": 1.56, "r²SCAN": 1.56, "PBEsol": 1.41}, "parts_of_PBEsol's_shift_eV": {"initial_state": 0.78, "final_state": 0.63}}, {"atom": "O121", "place": "1.4 Å into the amorphous HfO₂ from interface 1", "bonds_angstrom": {"H194": 0.969, "Hf79": 1.925}, "bond_angles_degrees": [124], "iao_charge": -0.77, "O 1s shift, eV": {"HSE06": 0.09, "r²SCAN": 0.14, "PBEsol": 0.03}, "parts_of_PBEsol's_shift_eV": {"initial_state": -0.53, "final_state": 0.56}}, {"atom": "O139", "place": "1.5 Å into the amorphous HfO₂ from interface 1", "bonds_angstrom": {"Hf74": 2.065, "Hf77": 2.11, "Hf75": 2.112}, "bond_angles_degrees": [97, 97, 123], "iao_charge": -0.79, "O 1s shift, eV": {"HSE06": -0.16, "r²SCAN": -0.16, "PBEsol": -0.16}, "parts_of_PBEsol's_shift_eV": {"initial_state": -0.06, "final_state": -0.1}}, {"atom": "O99", "place": "2.2 Å into the amorphous HfO₂ from interface 1", "bonds_angstrom": {"Hf74": 1.97, "Hf59": 1.977}, "bond_angles_degrees": [133], "iao_charge": -0.75, "O 1s shift, eV": {"HSE06": -0.91, "r²SCAN": -0.86, "PBEsol": -0.84}, "parts_of_PBEsol's_shift_eV": {"initial_state": -0.69, "final_state": -0.15}}, {"atom": "O145", "place": "6.3 Å into the amorphous HfO₂ from interface 1", "bonds_angstrom": {"Hf83": 2.029, "Hf86": 2.063, "Hf55": 2.103}, "bond_angles_degrees": [104, 118, 136], "iao_charge": -0.76, "O 1s shift, eV": {"HSE06": -0.02, "r²SCAN": -0.01, "PBEsol": 0.0}, "parts_of_PBEsol's_shift_eV": {"initial_state": -0.05, "final_state": 0.05}}, {"atom": "O130", "place": "6.6 Å into the amorphous HfO₂ from interface 2", "bonds_angstrom": {"Hf86": 1.922, "Hf72": 1.97}, "bond_angles_degrees": [136], "iao_charge": -0.72, "O 1s shift, eV": {"HSE06": -0.54, "r²SCAN": -0.49, "PBEsol": -0.5}, "parts_of_PBEsol's_shift_eV": {"initial_state": -0.45, "final_state": -0.05}}, {"atom": "O175", "place": "6.2 Å into the amorphous HfO₂ from interface 2", "bonds_angstrom": {"Hf67": 2.051, "Hf91": 2.114, "Hf61": 2.292}, "bond_angles_degrees": [102, 112, 127], "iao_charge": -0.8, "O 1s shift, eV": {"HSE06": -0.33, "r²SCAN": -0.3, "PBEsol": -0.3}, "parts_of_PBEsol's_shift_eV": {"initial_state": -0.18, "final_state": -0.12}}, {"atom": "O186", "place": "5.9 Å into the amorphous HfO₂ from interface 2", "bonds_angstrom": {"Hf71": 2.057, "Hf91": 2.092, "Hf52": 2.229, "Hf65": 2.299}, "iao_charge": -0.76, "O 1s shift, eV": {"HSE06": 0.31, "r²SCAN": 0.29, "PBEsol": 0.31}, "parts_of_PBEsol's_shift_eV": {"initial_state": 0.24, "final_state": 0.07}}, {"atom": "O96", "place": "3.1 Å into the amorphous HfO₂ from interface 2", "bonds_angstrom": {"Hf49": 2.115, "Hf78": 2.155, "Hf51": 2.191, "Hf81": 2.429}, "iao_charge": -0.81, "O 1s shift, eV": {"HSE06": 0.04, "r²SCAN": 0.01, "PBEsol": 0.02}, "parts_of_PBEsol's_shift_eV": {"initial_state": 0.03, "final_state": -0.01}}, {"atom": "O189", "place": "1.3 Å into the amorphous HfO₂ from interface 2", "bonds_angstrom": {"H196": 0.958, "Hf81": 2.167, "Hf82": 2.281, "Hf49": 2.608}, "iao_charge": -0.79, "O 1s shift, eV": {"HSE06": 1.22, "r²SCAN": 1.21, "PBEsol": 1.07}, "parts_of_PBEsol's_shift_eV": {"initial_state": 0.52, "final_state": 0.55}}], "agreement_of_the_functionals_on_those_shifts": {"margin": 0.1, "all methods": {"on_each_atom's_sign": {"agree": 7, "disagree": 0, "too_close_to_tell": 3}, "on_each_pair's_order": {"agree": 42, "disagree": 0, "too_close_to_tell": 3}}, "r²SCAN against HSE06": {"on_each_atom's_sign": {"agree": 7, "disagree": 0, "too_close_to_tell": 3}, "on_each_pair's_order": {"agree": 43, "disagree": 0, "too_close_to_tell": 2}, "mean_difference": 0.013, "mean_absolute_difference_as_percent_of_the_mean_size": 4.8, "mean_absolute_difference_in_changes_between_atoms_as_percent_of_their_mean_size": 4.2}, "PBEsol against HSE06": {"on_each_atom's_sign": {"agree": 7, "disagree": 0, "too_close_to_tell": 3}, "on_each_pair's_order": {"agree": 42, "disagree": 0, "too_close_to_tell": 3}, "mean_difference": -0.022, "mean_absolute_difference_as_percent_of_the_mean_size": 10.4, "mean_absolute_difference_in_changes_between_atoms_as_percent_of_their_mean_size": 10.1}}, "PBEsol's initial-state shifts of all the O atoms, with no hole": [{"layer": "amorphous HfO₂", "bonded_to": "one H and one Hf", "atoms": 1, "mean_eV": -0.53}, {"layer": "amorphous HfO₂", "bonded_to": "two Hf and one H", "atoms": 5, "mean_eV": 0.61, "range_eV": [0.39, 0.79]}, {"layer": "amorphous HfO₂", "bonded_to": "three Hf and one H", "atoms": 2, "mean_eV": 0.8, "range_eV": [0.52, 1.08]}, {"layer": "amorphous HfO₂", "bonded_to": "two Hf", "atoms": 9, "mean_eV": -0.53, "range_eV": [-0.7, -0.31]}, {"layer": "amorphous HfO₂", "bonded_to": "three Hf", "atoms": 54, "mean_eV": -0.11, "range_eV": [-0.62, 0.32]}, {"layer": "amorphous HfO₂", "bonded_to": "four Hf", "atoms": 25, "mean_eV": 0.13, "range_eV": [-0.24, 0.57]}], "median minutes for one hole on 32 CPUs, with each functional starting from the last one's orbitals": {"PBEsol": 3.4, "r²SCAN": 5.3, "HSE06": 63.1}, "run_times": ["single points of the ground state in VASP, in PBEsol, then r²SCAN, then HSE06 (198 atoms): 3,165 s on 32 vCPUs (AMD EPYC).", "single points with a core hole in VASP, in PBEsol, then r²SCAN, then HSE06, 10 runs (198 atoms): 2,584 to 5,117 s each on 32 vCPUs (AMD EPYC, Intel Xeon)."]}